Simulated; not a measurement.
{"formula": "AsI3", "space_group": "R-3", "property": "an insulator's quasiparticle gap, as photoemission measures it", "method": {"name": "a repeat of G₀W₀, starting from the crystal as relaxed in r²SCAN+rVV10", "program": "VASP 6.6.1", "settings": {"start": "r²SCAN"}, "as_run": ["G₀W₀ was repeated only on a coarser k-mesh and with the smaller bases, with no estimate of the repeat's own error. The corrections for finer meshes and for the largest basis are our DFT code's in both results, and are unchecked."], "by_quantity": ["band gap, least direct gap: G₀W₀ from r²SCAN"], "the_first_calculation_in_general": "One step of many-body perturbation theory corrects a starting functional's band edges for screened exchange and correlation. Excitons, phonons and spin–orbit coupling, which usually lower absorption edges, are left out. Started from r²SCAN it averaged 0.1 eV above 24 simple solids' measured gaps, and started from HSE06 0.3, scattering by 0.2. From r²SCAN, shallow filled d levels left gaps too narrow, by 1.4 eV in CuCl and 0.5 in ZnO, probably partly because our basis is incomplete. Our DFT code calculates the quasiparticle levels. Our own scripts extrapolate them in plane waves and k-points, interpolate the corrections onto the crystal's denser bands, and for heavy atoms may estimate spin–orbit coupling from its effect in r²SCAN."}, "caution": "Some of these results are doubtful; see the notes after them.", "values": {"band_gap_by_G₀W₀_from_r²SCAN_in_eV": 3.13, "least_direct_gap_by_G₀W₀_from_r²SCAN_in_eV": 3.21, "excess_of_the_least_direct_gap_over_the_band_gap_by_G₀W₀_from_r²SCAN_in_eV": 0.07}, "structure": {"cell": {"a": 7.156, "c": 20.419}, "sites": [["As", "6c", 0, 0, 0.1824], ["I", "18f", 0.0055, 0.3251, 0.7495]], "relaxed_in": "r²SCAN+rVV10", "starting_structure": "a measured one from the Crystallography Open Database"}, "notes_on_the_results": {"notes": ["VASP repeated G₀W₀ from r²SCAN on the ground state's structure, with its own PAW files, on 4 k-points. A band edge lies off that mesh, so the two codes are taken to differ there as they do on it. VASP also repeated the runs that extrapolate the basis, up to a cutoff of 165 eV in the screening, on a coarse mesh. The corrections for finer meshes and higher cutoffs are our DFT code's.", "Band gap by G₀W₀: 3.13 eV with VASP's runs in place of those of our DFT code, against 3.11 from our DFT code alone. The least direct gap is 3.21 eV, against 3.18.", "G₀W₀ was repeated only on a coarser k-mesh and with the smaller bases, with no estimate of the repeat's own error. The corrections for finer meshes and for the largest basis are our DFT code's in both results, and are unchecked."]}, "run_times": {"this_calculation": ["VASP, G₀W₀@r²SCAN quasiparticle energies with their ground state, 2 runs (8 atoms, 4 k-points): 7.0 min (832 bands, 105 eV screening cutoff) and 8.1 min (784 bands, 100 eV screening cutoff) on 16 vCPUs (AMD EPYC).", "VASP, G₀W₀@r²SCAN quasiparticle energies with their ground state (8 atoms, 4 k-points, 1,560 bands, 165 eV screening cutoff): 11 min on 60 vCPUs (AMD EPYC).", "Together these used 15 vCPU-hours."]}}